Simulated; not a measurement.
{"formula": "W0.85Hf0.15Se2", "space_group": "P6_3/mmc", "property": "random alloy", "of": {"alloy": "W1-xHfxSe2", "x": 0.15}, "method": {"name": "r²SCAN+rVV10 on a special quasirandom cell of 60 atoms, at 0 K and without the entropy of mixing", "program": "The DFT code, and icet 4.0 for the arrangement", "known_error": "We have no test on such alloys, and in our tests on eight alloys of two metals, the mixing energy missed the measured or fitted one by 17 meV per atom on average, and by 48 in Cu–Au."}, "notes": ["In our tests two codes' mixing energies differed by up to 1.3 meV per atom, which here would be 0.03 eV in the interaction parameter.", "The cell holds only 3 Hf atoms, so it is a rough stand-in for a random alloy.", "The distances are means over each shared site's 6 nearest atoms.", "The formation energy is relative to hcp Hf, bcc W and trigonal Se.", "Our list of phases has no other structure of this formula, so none was compared."], "caution": "Some of these results are doubtful; see the notes after them.", "values": {"mixing_energy_meV_per_atom": 42.0, "interaction_parameter_eV_per_shared_site": 0.988, "formation_energy_eV_per_atom": -0.682, "net_spin_moment_μB_per_atom": 0.03, "density_g_per_cm3": 8.91, "volume_Å3_per_atom": 21.18, "volume_above_vegards_law_percent": -0.7, "mean_nearest_neighbour_distances_Å": {"W–Se": 2.54, "Hf–Se": 2.63}}, "structure": {"cell": {"a": 3.358, "c": 13.014}, "sites": [[{"W": 0.85, "Hf": 0.15}, "2c", "1/3", "2/3", 0.25], ["Se", "4f", "1/3", "2/3", 0.6226]], "relaxed_in": "r²SCAN+rVV10", "starting_structure": "one between the relaxed WSe2 and HfSe2, both begun in the structure of WSe2, which is a measured one from the Crystallography Open Database"}, "ground_state": {"method": "r²SCAN+rVV10", "program": "dft", "energy_above_hull_meV_per_atom": 72}, "notes_on_the_results": {"notes": ["The cell has no gap in r²SCAN+rVV10, so HSE06 wasn't run.", "By a learned potential, WSe2 would distort in this structure and gain 1 meV per atom. Its energy and volume leave that out, while the alloy's cell was free to distort, so the mixing energy may be too low, and the departure from Vegard's law may be the distortion's.", "By a learned potential, HfSe2 would distort in this structure and gain 3 meV per atom. Its energy and volume leave that out, while the alloy's cell was free to distort, so the mixing energy may be too low, and the departure from Vegard's law may be the distortion's.", "Among measured and predicted phases the hull is of WSe2 (P6_3/mmc) and HfSe2 (P-3m1), and lies 30 meV per atom below the end members in this structure, from which the mixing energy is taken.", "The mixing energy takes the end members on the cell's own k-points, and would be 42.0 meV per atom with them on their usual meshes. In our tests on small cells of metals, the k-points left errors of up to 4 meV per atom in the mixing energy.", "Neither end member was found to have moments, and the cell was started with parallel spins on Hf. Another cell, which was started without spin, gave a mixing energy of 42.5 meV per atom, at x = 0.15. No other start was tried, so a lower state may exist.", "The structure is the supercell's average, in WSe2's symmetry, and the atoms lie up to 0.18 Å from its sites. A learned potential took the relaxation's first steps, and DFT finished it."]}, "run_times": {"this_property": ["r²SCAN+rVV10 single point, 6 runs (6 atoms): from 5 s (72 k-points) to 12 s (98 k-points, spin-polarised) on 4 vCPUs, summing to 49 s.", "r²SCAN+rVV10 single point, 5 runs: from 22 s (6 atoms, 900 k-points) to 9.5 min (60 atoms, 45 k-points, spin-polarised) on 16 vCPUs (AMD EPYC), summing to 17 min.", "r²SCAN+rVV10 single point (60 atoms, 90 k-points, spin-polarised): 6.2 min on 32 vCPUs (AMD EPYC).", "r²SCAN+rVV10 relaxation, 5 runs (6 atoms): from 3 s (98 k-points, 2 steps) to 14 s (363 k-points, 4 steps) on 4 vCPUs, summing to 49 s.", "r²SCAN+rVV10 relaxation, 2 runs (60 atoms, 18 k-points): 2.6 min (6 steps) and 5.4 min (spin-polarised, 4 steps) on 16 vCPUs (AMD EPYC).", "r²SCAN+rVV10 single point with band energies, 5 runs (6 atoms): from 7 s (98 k-points, bands at 70 k-points) to 13 s (243 k-points, bands at 90 k-points) on 4 vCPUs, summing to 48 s.", "r²SCAN+rVV10+SOC single point with band energies (6 atoms, 72 k-points, bands at 9 k-points): 26 s on 4 vCPUs (Intel Xeon).", "The learned potential PET-MAD, first guess at the structure, which DFT may not use (6 atoms): 14 s on 4 vCPUs (AMD EPYC).", "The learned potential PET-OMat, relaxations of the shaken end members, with the choice of their supercell (60 atoms): 2.4 min on 4 vCPUs (AMD EPYC).", "icet and the learned potential PET-OMat, search for a special quasirandom structure, and its relaxation to start DFT from (60 atoms): 2.1 min on 4 vCPUs (AMD EPYC).", "r²SCAN+rVV10 relaxation, unconverged, 3 runs (60 atoms, 18 k-points, 6 steps): from 8.2 min to 13 min (spin-polarised) on 16 vCPUs, summing to 32 min.", "Together these used 19 vCPU-hours.", "Of these, the runs added for a random alloy's supercell (methods run: r²SCAN+rVV10, a learned potential) used 19 vCPU-hours.", "A calculation may also rest on runs that weren't added for it.", "Its runs, timed or not, include those on its pure end members."]}}